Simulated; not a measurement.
{"formula": "Ba4Ti11O26", "space_group": "P1", "property": "dielectric response", "method": {"name": "r²SCAN perturbation theory, at 0 K", "program": "dft", "known_error": "In our tests against measurements, in r²SCAN, electronic permittivities under 5, in transition metals' compounds, were typically 10% off (4 crystals), and static ones from 20 to 40 were 16% off (20, mostly measured at room temperature)."}, "notes": ["The indices and the reflectance, at normal incidence, hold well below the gap and above the vibrations, and the polarisability is by Clausius and Mossotti's relation. A single permittivity is a mean over directions, and the single index and the reflectance follow from the mean electronic permittivity. The principal indices are listed lowest first, and the birefringence is their spread.", "Tensors have x along a and y in the plane of a and b, and a Born tensor is that of the atom at its site's listed position, with a row for each direction of the field. An element's sites are numbered in the structure's order.", "The listed frequencies are harmonic, at Γ and transverse, with each degenerate set given once. Stability away from Γ wasn't calculated.", "The static permittivity is for a cell that keeps its shape, so it leaves out any part from a piezoelectric strain.", "The remaining notes are on the crystal's structure and ground state.", "In a wide-gap oxide of Ti, V, Nb, Ta, Mo or W, the gap in r²SCAN is typically 0 to 15% below the measured edge of absorption, by our tests."], "caution": "Some of these results are doubtful; see the notes after them.", "structure": {"cell": {"a": 7.789, "b": 7.837, "c": 9.935, "alpha": 76.2, "beta": 66.98, "gamma": 75.75}, "sites": [["Ba", "1a", 0, 0, 0], ["Ba", "1a", 0.209, 0.2, 0.4702], ["Ba", "1a", 0.4931, 0.9852, 0.9962], ["Ba", "1a", 0.7141, 0.2058, 0.4574], ["Ti", "1a", 0.1048, 0.3516, 0.1377], ["Ti", "1a", 0.1154, 0.8699, 0.3196], ["Ti", "1a", 0.236, 0.4556, 0.8053], ["Ti", "1a", 0.3656, 0.5852, 0.4659], ["Ti", "1a", 0.4566, 0.7777, 0.6848], ["Ti", "1a", 0.5772, 0.3563, 0.1315], ["Ti", "1a", 0.6135, 0.8746, 0.3278], ["Ti", "1a", 0.7197, 0.4558, 0.8031], ["Ti", "1a", 0.8381, 0.6148, 0.0128], ["Ti", "1a", 0.8631, 0.5858, 0.4669], ["Ti", "1a", 0.9629, 0.7726, 0.6771], ["O", "1a", 0.0705, 0.118, 0.2489], ["O", "1a", 0.0956, 0.5737, 0.9952], ["O", "1a", 0.0962, 0.6366, 0.4788], ["O", "1a", 0.2167, 0.2549, 0.9437], ["O", "1a", 0.2154, 0.8061, 0.1505], ["O", "1a", 0.2335, 0.7109, 0.6659], ["O", "1a", 0.3345, 0.379, 0.6189], ["O", "1a", 0.3398, 0.3243, 0.1497], ["O", "1a", 0.3536, 0.9089, 0.8194], ["O", "1a", 0.3615, 0.8374, 0.3512], ["O", "1a", 0.4626, 0.4457, 0.3235], ["O", "1a", 0.4698, 0.5142, 0.791], ["O", "1a", 0.4959, 0.9585, 0.5196], ["O", "1a", 0.6033, 0.6197, 0.4702], ["O", "1a", 0.6213, 0.1037, 0.2331], ["O", "1a", 0.6118, 0.5734, 0.9952], ["O", "1a", 0.7019, 0.2539, 0.9406], ["O", "1a", 0.7284, 0.7682, 0.1495], ["O", "1a", 0.7326, 0.7105, 0.6682], ["O", "1a", 0.8315, 0.3802, 0.1324], ["O", "1a", 0.8446, 0.3773, 0.6195], ["O", "1a", 0.8567, 0.8306, 0.3556], ["O", "1a", 0.8571, 0.8419, 0.8579], ["O", "1a", 0.9627, 0.5092, 0.8092], ["O", "1a", 0.9794, 0.4521, 0.3226], ["O", "1a", 0.9763, 0.9721, 0.5468]], "relaxed_in": "r²SCAN", "starting_structure": "a calculated one from the Materials Project"}, "values": {"static_permittivity": 39.3, "electronic_permittivity": 4.89, "ionic_permittivity": 34.5, "refractive_index": 2.21, "principal_refractive_indices": [2.125, 2.233, 2.274], "birefringence": 0.15, "reflectance_below_the_gap": 0.142, "electronic_polarisability_Å3_per_formula_unit": 72.0, "static_permittivity_tensor": [[49.7, 3.1, -3.2], [3.1, 23.7, -1.7], [-3.2, -1.7, 44.6]], "electronic_permittivity_tensor": [[4.99, 0.01, -0.03], [0.01, 4.53, -0.11], [-0.03, -0.11, 5.15]], "born_charges_e": [{"site": "Ba1", "mean": 2.98, "tensor": [[3.08, 0.05, -0.03], [0.2, 3.16, 0.19], [0.03, -0.02, 2.71]]}, {"site": "Ba2", "mean": 2.9, "tensor": [[2.96, -0.01, -0.02], [0.01, 3.49, -0.08], [-0.14, -0.01, 2.26]]}, {"site": "Ba3", "mean": 2.96, "tensor": [[2.99, -0.07, 0.03], [-0.19, 3.2, 0.2], [-0.04, -0.05, 2.69]]}, {"site": "Ba4", "mean": 2.9, "tensor": [[2.93, -0.01, 0], [0.02, 3.42, -0.06], [0.1, -0.01, 2.34]]}, {"site": "Ti1", "mean": 6.29, "tensor": [[6.91, -1.31, 0.73], [-0.33, 5.22, -0.61], [0.34, 0.03, 6.75]]}, {"site": "Ti2", "mean": 4.76, "tensor": [[5.15, 0.03, -0.03], [-0.15, 4.5, -1.22], [0.04, -0.31, 4.64]]}, {"site": "Ti3", "mean": 5.34, "tensor": [[5.79, -0.15, -0.68], [-0.02, 3.07, -0.76], [-0.47, -0.31, 7.15]]}, {"site": "Ti4", "mean": 5.37, "tensor": [[5.76, 0.14, -0.1], [0, 4.82, 0.58], [-0.18, -0.14, 5.53]]}, {"site": "Ti5", "mean": 4.4, "tensor": [[4.44, 0.04, -0.01], [-0.01, 3.85, 0.14], [-0.01, -0.5, 4.89]]}, {"site": "Ti6", "mean": 6.41, "tensor": [[7.08, 1.45, -0.84], [0.59, 5.38, -0.61], [-0.61, -0.1, 6.76]]}, {"site": "Ti7", "mean": 5.86, "tensor": [[5.56, 0.02, -0.03], [0.16, 5.81, 0.02], [-0.08, 0.6, 6.22]]}, {"site": "Ti8", "mean": 5.3, "tensor": [[5.77, 0.04, 0.51], [-0.01, 3.02, -0.76], [0.45, -0.44, 7.11]]}, {"site": "Ti9", "mean": 4.9, "tensor": [[4.52, 0.06, -0.13], [-0.1, 5.0, 0.67], [-0.18, 0.04, 5.19]]}, {"site": "Ti10", "mean": 5.4, "tensor": [[5.73, -0.16, 0.04], [-0.02, 4.9, 0.56], [0.13, -0.27, 5.56]]}, {"site": "Ti11", "mean": 4.75, "tensor": [[4.81, -0.01, -0.04], [0, 3.28, -0.85], [0, -0.5, 6.17]]}, {"site": "O1", "mean": -2.9, "tensor": [[-1.61, -0.1, 0.17], [-0.09, -4.76, 1.74], [0.1, 1.37, -2.35]]}, {"site": "O2", "mean": -2.57, "tensor": [[-2.79, 1.03, 0], [0.78, -1.98, 0.41], [0.15, 0.23, -2.93]]}, {"site": "O3", "mean": -2.81, "tensor": [[-4.51, 0.03, 0], [0.03, -1.8, 0.25], [-0.01, 0.13, -2.13]]}, {"site": "O4", "mean": -2.68, "tensor": [[-1.51, 0.1, -0.08], [0.02, -2.62, 0.83], [-0.01, 0.74, -3.9]]}, {"site": "O5", "mean": -2.01, "tensor": [[-1.7, -0.01, 0.02], [0.03, -1.32, -0.34], [0.03, -0.22, -3.03]]}, {"site": "O6", "mean": -2.61, "tensor": [[-3.95, 0.01, 0.03], [0.01, -1.7, -0.01], [0.15, 0.14, -2.18]]}, {"site": "O7", "mean": -2.68, "tensor": [[-1.45, -0.09, -0.02], [-0.07, -2.03, -0.14], [-0.06, 0, -4.55]]}, {"site": "O8", "mean": -3.26, "tensor": [[-6.84, -0.04, 0.1], [-0.09, -1.34, 0.09], [0.14, -0.09, -1.6]]}, {"site": "O9", "mean": -2.17, "tensor": [[-1.49, 0, -0.02], [0.02, -2.22, -1.48], [0, -1.55, -2.81]]}, {"site": "O10", "mean": -2.77, "tensor": [[-4.42, -0.1, 0.05], [0.1, -2.19, 0.71], [0.04, 0.69, -1.69]]}, {"site": "O11", "mean": -2.94, "tensor": [[-1.53, -0.25, -0.18], [-0.08, -3.14, -1.94], [-0.02, -2.15, -4.16]]}, {"site": "O12", "mean": -2.75, "tensor": [[-5.3, 0, 0.03], [0.02, -1.58, 0.51], [0, 0.68, -1.38]]}, {"site": "O13", "mean": -2.66, "tensor": [[-1.69, 0.01, 0.04], [0.02, -2.34, 0.46], [0.04, 0.51, -3.96]]}, {"site": "O14", "mean": -2.85, "tensor": [[-4.86, -0.04, 0.02], [-0.03, -1.95, 0.21], [0.03, 0.29, -1.76]]}, {"site": "O15", "mean": -3.05, "tensor": [[-1.48, 0, -0.05], [-0.08, -5.14, 1.79], [0.03, 1.51, -2.53]]}, {"site": "O16", "mean": -2.54, "tensor": [[-2.62, -0.98, 0.11], [-0.7, -2.06, 0.52], [-0.01, 0.4, -2.95]]}, {"site": "O17", "mean": -2.64, "tensor": [[-1.51, -0.07, 0.02], [-0.02, -2.54, 0.83], [-0.02, 0.82, -3.87]]}, {"site": "O18", "mean": -2.97, "tensor": [[-1.39, 0.03, 0.01], [0.03, -3.58, -2.31], [0.02, -2.22, -3.94]]}, {"site": "O19", "mean": -2.62, "tensor": [[-3.95, -0.03, 0], [-0.02, -1.72, 0.03], [-0.15, 0.19, -2.19]]}, {"site": "O20", "mean": -2.79, "tensor": [[-4.15, -0.12, 0.02], [-0.09, -2.25, 0.7], [0.03, 0.8, -1.98]]}, {"site": "O21", "mean": -2.68, "tensor": [[-1.46, 0.09, 0.09], [0.06, -2.04, -0.2], [0.07, 0.03, -4.54]]}, {"site": "O22", "mean": -2.82, "tensor": [[-4.47, 0.11, -0.05], [-0.08, -2.3, 0.83], [-0.04, 0.8, -1.68]]}, {"site": "O23", "mean": -2.57, "tensor": [[-1.47, 0.01, 0.03], [0.01, -2.01, -0.21], [0, -0.31, -4.23]]}, {"site": "O24", "mean": -2.69, "tensor": [[-4.13, 0.02, 0], [-0.01, -1.53, 0.07], [0.01, -0.03, -2.41]]}, {"site": "O25", "mean": -2.91, "tensor": [[-1.49, 0.31, 0.24], [0.12, -3.16, -2.09], [0.09, -2.18, -4.07]]}, {"site": "O26", "mean": -2.56, "tensor": [[-1.71, -0.03, 0.02], [-0.03, -2.83, 1.35], [-0.02, 1.4, -3.14]]}], "infrared_active_frequencies_cm-1": [60, 62, 73, 74, 78, 82, 87, 92, 95, 110, 114, 118, 124, 124, 125, 134, 139, 154, 159, 163, 168, 173, 177, 178, 189, 192, 195, 202, 207, 208, 211, 221, 226, 232, 232, 236, 241, 244, 253, 256, 257, 259, 263, 264, 270, 273, 276, 281, 285, 287, 289, 290, 292, 302, 304, 313, 316, 318, 321, 332, 334, 336, 342, 348, 353, 357, 359, 362, 372, 376, 379, 384, 392, 393, 400, 406, 409, 415, 429, 432, 439, 440, 449, 455, 457, 476, 478, 480, 487, 490, 491, 494, 504, 516, 529, 539, 543, 554, 559, 572, 577, 580, 584, 588, 591, 622, 628, 640, 675, 679, 707, 734, 749, 761, 768, 797, 829, 848, 868, 910], "permittivity_that_each_adds": [0.02, 0.03, 0.12, 0.23, 0.16, 0.14, 0.05, 1.77, 0.78, 1.04, 1.11, 0.65, 2.05, 0.69, 1.75, 0.18, 0.61, 0.43, 0.6, 0.13, 0.19, 0.11, 0.1, 0.12, 0.47, 2.99, 1.32, 0.43, 0.9, 0.3, 2.35, 0.23, 0.56, 0.62, 1.27, 0.47, 0.01, 0.99, 0.18, 0.26, 0.24, 0.28, 0.39, 0.32, 0.5, 0.23, 0.15, 0.16, 0.31, 0.04, 0.47, 0.05, 0.17, 0.03, 0.3, 0.1, 0.08, 0.01, 0.07, 0.0, 0.07, 0.1, 0.03, 0.15, 0.1, 0.05, 0.12, 0.1, 0.09, 0.06, 0.08, 0.19, 0.03, 0.03, 0.08, 0.3, 0.05, 0.16, 0.02, 0.0, 0.05, 0.06, 0.02, 0.05, 0.04, 0.01, 0.16, 0.04, 0.07, 0.0, 0.08, 0.09, 0.05, 0.52, 0.26, 0.02, 0.03, 0.02, 0.0, 0.03, 0.11, 0.01, 0.0, 0.02, 0.03, 0.02, 0.01, 0.02, 0.22, 0.07, 0.02, 0.03, 0.0, 0.0, 0.01, 0.01, 0.04, 0.02, 0.04, 0.0], "other_optical_frequencies_cm-1": [], "highest_polar_longitudinal_frequency_cm-1": 920}, "ground_state": {"method": "r²SCAN", "program": "dft", "energy_above_hull_meV_per_atom": 23, "magnetic_order": "none"}, "notes_on_the_results": {"notes": ["The k-mesh may be coarse for the vibrations. It wasn't refined further, since a small error in their forces would change the static permittivity by under 4%.", "Of the 34.5 that the ions add to the mean permittivity, 2.99 comes from the vibration at 192 cm⁻¹ (kinetic energy 54% O and 43% Ti). The lowest vibration that adds 0.1 or more is at 73 cm⁻¹ (94% Ba), and adds 0.12. The polar vibrations' mean frequency, weighted by what each adds and taken over inverse squares, is 157 cm⁻¹.", "The lowest optical vibration's kinetic energy is 88% Ba, and the highest one's 77% O and 23% Ti.", "The remaining notes are on the crystal's structure and ground state.", "Learned potentials relaxed some other structures of this formula and put them higher, and DFT didn't calculate them, so one may still be lower."]}, "run_times": {"this_property": ["r²SCAN DFPT Γ-point phonons, permittivity and Born charges with their ground state (41 atoms, 18 k-points, further k-points of its own for the field's response): 5.0 min on 16 vCPUs (AMD EPYC)."]}}